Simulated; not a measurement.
{"formula": "MnAu3Al2", "space_group": "Cmmm", "property": "magnetic ground state among collinear orders", "method": {"name": "r²SCAN", "program": "dft", "known_error": "On metals of V to Ni other than oxides and halides in our tests, it told rightly whether a magnet has a net moment or is an antiferromagnet in 82 of 96, made strong magnets' net moments 14% too large on average, and gave moments to 13 of 22 that have no magnetic order. Its competing phases and elements may have used any of our builds. Put on one zero, their energies agreed within 0.13 meV per atom in nine of ten, but about one magnetic run in fifty ended in another state."}, "notes": ["The moments are spins alone, and a site's is that within a sphere whose radius is about 0.4 of its atom's shortest bond.", "The values with spin–orbit coupling rest on a further run, with no atom moved and the spins started along c. All the others leave it out.", "Plain r²SCAN's moments in the antiferromagnetic metals that we tested were about right where the measured ones are large, but 1 to 2 μB too high where those are about 2 μB or less. Plain r²SCAN also gives moments, small or large, to many metals that have no magnetic order."], "caution": "Some of these results are doubtful; see the notes after them.", "values": {"magnetic_order": "antiferromagnetic", "kind_of_order_is_decided_in_this_method": true, "net_moment_μB_per_formula_unit": 0.0, "site_moments_μB": {"Mn": [4.11, -4.11]}, "with_spin_orbit": {"sizes_of_spin_moments_μB": {"Mn": 4.12}}, "without_it_on_the_same_k_points": {"sizes_of_spin_moments_μB": {"Mn": 4.12}}, "list_of_orders": [{"order": "the ground state's order (spins opposed in none of the Mn–Mn pairs at 3.00 Å, all at 4.52 Å and none at 6.73 Å)", "energy_meV_per_magnetic_atom": -16.1}, {"order": "spins opposed in none of the Mn–Mn pairs at 3.00 Å, none at 4.52 Å and all at 6.73 Å", "energy_meV_per_magnetic_atom": -11.5}, {"order": "parallel spins", "energy_meV_per_magnetic_atom": 0}, {"order": "spins opposed in none of the Mn–Mn pairs at 3.00 Å, all at 4.52 Å and all at 6.73 Å", "energy_meV_per_magnetic_atom": 16.3}, {"order": "spins opposed in all of the Mn–Mn pairs at 3.00 Å, none at 4.52 Å and none at 6.73 Å", "energy_meV_per_magnetic_atom": 42}]}, "structure": {"cell": {"a": 4.345, "b": 13.069, "c": 6.821}, "sites": [["Mn", "4i", 0, 0.172, 0], ["Au", "4k", 0, 0, 0.2381], ["Au", "8n", 0, 0.3341, 0.2673], ["Al", "2b", 0.5, 0, 0], ["Al", "2c", 0.5, 0, 0.5], ["Al", "4j", 0, 0.161, 0.5]], "relaxed_in": "r²SCAN", "starting_structure": "a calculated one from the Alexandria database"}, "ground_state": {"method": "r²SCAN", "program": "dft", "energy_above_hull_meV_per_atom": 68}, "notes_on_the_results": {"notes": ["By their coarse meshes of k-points, the list's energies can be several meV off.", "Spins are parallel out to 4.34 Å, and opposed in all of the Mn–Mn pairs at 4.50 Å and in all at 6.25 Å. The spins form (010) layers 2.0 to 4.5 Å apart, two up and two down.", "This is the lowest state found from 12 collinear starts. The list's distances and energies, per Mn, are from rougher runs with fewer k-points, on the structure to which parallel spins first relaxed. With the two compared states relaxed and with the full k-points, this state lies 13.1 meV per Mn below parallel spins. The list leaves out further states, from +44 up."]}}